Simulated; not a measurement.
{"formula": "CdBeSe2", "space_group": "Pmn2_1", "property": "electric field gradients and quadrupole couplings", "method": {"name": "r²SCAN", "program": "dft", "known_error": "In our tests on 74 crystals, 83 quadrupole couplings of various elements lay typically 10% from the measured ones, and within 25% four times in five, though small ones can be far off."}, "notes": ["The gradients are for atoms at rest. Vzz is the tensor's principal value of largest size. A coupling is the size of eQVzz/h, for the isotope's tabulated quadrupole moment Q (Stone, IAEA, INDC(NDS)-0833, 2021). A site's number counts its element's sites in the structure's order.", "The remaining notes are on the crystal's structure and ground state.", "The gap in r²SCAN is typically 20 to 30% too narrow, by our tests."], "values": {"sites": {"Cd": {"Vzz_1e21_V_per_m2": -3.12, "asymmetry": 0.15}, "Be": {"Vzz_1e21_V_per_m2": -0.099, "asymmetry": 0.32, "Vzz_axis": "at 36° to its shortest bond (to Se)", "isotope": "9Be", "quadrupole_coupling_size_MHz": 0.126, "highest_NQR_line_MHz": 0.064}, "Se1": {"Vzz_1e21_V_per_m2": -3.26, "asymmetry": 0.46}, "Se2": {"Vzz_1e21_V_per_m2": -7.17, "asymmetry": 0.36}}}, "structure": {"cell": {"a": 3.918, "b": 8.101, "c": 5.614}, "sites": [["Cd", "2a", 0, 0.1479, 0], ["Be", "2a", 0, 0.6087, 0.001], ["Se", "2a", 0, 0.4086, 0.2799], ["Se", "2a", 0, 0.8492, 0.1897]], "relaxed_in": "r²SCAN", "starting_structure": "a calculated one from the Alexandria database"}, "ground_state": {"method": "r²SCAN", "program": "dft", "energy_above_hull_meV_per_atom": 57, "magnetic_order": "none"}, "run_times": {"this_property": ["r²SCAN single point with electric field gradients (8 atoms, 210 k-points): 17 s on 4 vCPUs (AMD EPYC)."]}}